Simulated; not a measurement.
{"formula": "V12InAl3", "space_group": "Pmmm", "property": "orbital make-up of the electronic states", "method": {"name": "r²SCAN, with Löwdin's projections of the states", "program": "our DFT code", "known_error": "In our tests on 61 crystals, our DFT code and VASP agreed within 0.05 eV on a centre and 1 point on a share nine times in ten, but another choice of orbitals often changes a share by 10 to 60% of itself, and typically moves a centre by 0.1 eV, or by 0.3 for an early metal's d and 0.7 for a metal's p."}, "notes": ["Our DFT code projects the states on free atoms' orbitals, made orthogonal by Löwdin's method, and our own script averages over energy, so counts and shares are approximate.", "A shell's centre is the mean energy of the middle 80% of its filled states, over all its element's atoms, and its marks are the means around their 10% and 90% points. Its count includes its share of the bonds, so a formally empty shell has one too.", "Energies are from the Fermi level, and states are counted down to −17 eV. A shell may have gaps between its marks, so its centre is a mean and needn't be a level. Weight in a distant band can pull a mark far out, and the centre too.", "Densities of states are of both spins, and are converged to about 5%, except beside narrow peaks and in dips. Those at the Fermi level are averaged over about 0.1 eV, so beside a steep edge they take in its tail.", "The rest of the states lies in shells that aren't named, such as most elements' outer s, or in no orbital, as between the atoms. Most metals' empty p shells aren't projected on, so their neighbours' counts and shares take in part of that weight.", "These states are calculated without spin–orbit coupling, which would split In 5p.", "The remaining notes are on the crystal's structure and ground state.", "r²SCAN can give a metal moments that are too large, or that the real one lacks, and can choose the wrong order."], "caution": "The crystal's structure or ground state is in some doubt; see the notes after the results.", "values": {"filled_shells": {"V 3d": {"electrons_per_atom": 4.0, "centre_eV": -1.43, "lower_mark_eV": -3.2, "upper_mark_eV": -0.3}, "In 5s": {"electrons_per_atom": 1.2, "centre_eV": -6.71, "lower_mark_eV": -8.0, "upper_mark_eV": -3.8}, "In 5p": {"electrons_per_atom": 2.8, "centre_eV": -2.73, "lower_mark_eV": -4.8, "upper_mark_eV": -0.9}, "Al 3p": {"electrons_per_atom": 2.7, "centre_eV": -2.62, "lower_mark_eV": -4.6, "upper_mark_eV": -0.9}}, "states_at_the_fermi_level_per_eV_per_atom": 0.86, "mean_states_per_eV_per_atom_in_ranges_from_the_fermi_level": {"−1.5 to 0 eV": 1.28, "−0.3 to 0 eV": 1.03, "0 to 0.3 eV": 0.73, "0 to 1.5 eV": 0.78}, "shares_at_the_fermi_level_percent": {"V 3d": 84, "Al 3p": 6, "In 5p": 2, "the rest": 8}, "states_at_the_fermi_level_per_eV_per_atom_of_its_element": {"V 3d": 0.96, "In 5s": 0.022, "In 5p": 0.3, "Al 3p": 0.25}}, "structure": {"cell": {"a": 4.892, "b": 4.9, "c": 9.769}, "sites": [["V", "2i", 0.2409, 0, 0], ["V", "2j", 0.2545, 0, 0.5], ["V", "2r", 0, 0.5, 0.1311], ["V", "2r", 0, 0.5, 0.3762], ["V", "4v", 0.5, 0.2453, 0.2574], ["In", "1f", 0.5, 0.5, 0], ["Al", "1h", 0.5, 0.5, 0.5], ["Al", "2q", 0, 0, 0.2512]], "relaxed_in": "r²SCAN", "starting_structure": "a calculated one from the Alexandria database"}, "ground_state": {"method": "r²SCAN", "program": "our DFT code", "energy_above_hull_meV_per_atom": 92, "magnetic_order": "antiferromagnetic"}, "notes_on_the_results": {"notes": ["Within 1.5 eV of the Fermi level the density of states, per eV and atom and averaged over about 0.1 eV, is highest (1.88) at −1.40 eV. It stays above half of that from −2.08 to −0.88 eV, which reaches beyond those 1.5 eV. Within 1.5 eV of the Fermi level it is lowest (0.53) at +0.30 eV.", "The remaining notes are on the crystal's structure and ground state.", "In its magnetic order, a distortion strains the crystal by up to 1.0% and shifts atoms by up to 0.06 Å, which is averaged out in the structure that is given."]}, "run_times": {"this_property": ["Our DFT code, r²SCAN single point with density of states (16 atoms, 196 k-points, 1,372-point k-mesh for the density of states, spin-polarised): 6.5 min on 16 vCPUs (AMD EPYC)."]}}